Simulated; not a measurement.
{"formula": "FePd2", "space_group": "I4/mmm", "property": "magnetic ground state among collinear orders", "method": {"name": "r²SCAN", "program": "dft", "known_error": "On metals of V to Ni other than oxides and halides in our tests, it told rightly whether a magnet has a net moment or is an antiferromagnet in 82 of 96, made strong magnets' net moments 14% too large on average, and gave moments to 13 of 22 that have no magnetic order. Its competing phases and elements may have used any of our builds. Put on one zero, their energies agreed within 0.13 meV per atom in nine of ten, but about one magnetic run in fifty ended in another state."}, "notes": ["The moments are spins alone, and a site's is that within a sphere whose radius is about 0.4 of its atom's shortest bond.", "Moments that are too large can reverse the polarisation's sign, as they do in iron.", "r²SCAN puts the magnetic metals Cr, Fe and Co too low in energy beside many of their compounds, so one that has been made can seem unstable, most of all where that element is among its competing phases.", "In our tests r²SCAN made most magnetic metals' net moments too large, a few by over half. A weak moment can be several times too large, and even a large one may not be real."], "caution": "Some of these results are doubtful; see the notes after them.", "structure": {"cell": {"a": 2.901, "c": 10.236}, "sites": [["Fe", "2a", 0, 0, 0], ["Pd", "4e", 0, 0, 0.3462]], "relaxed_in": "r²SCAN", "starting_structure": "a calculated one from the Alexandria database"}, "values": {"magnetic_order": "ferromagnetic", "kind_of_order_is_decided_in_this_method": true, "net_moment_μB_per_formula_unit": 4.01, "magnetisation_T": 1.09, "site_moments_μB": {"Fe": 3.45, "Pd": 0.32}, "spin_polarisation_at_fermi_level_percent": -53, "list_of_orders": [{"order": "parallel spins", "energy_meV_per_magnetic_atom": 0}, {"order": "spins opposed in none of the Fe–Fe pairs at 2.90 Å and half at 5.52 Å", "energy_meV_per_magnetic_atom": 15.4}, {"order": "spins opposed in none of the Fe–Fe pairs at 2.90 Å and all at 5.52 Å", "energy_meV_per_magnetic_atom": 30}, {"order": "spins opposed in half of the Fe–Fe pairs at 2.90 Å and 1/4 at 5.52 Å", "energy_meV_per_magnetic_atom": 85}, {"order": "spins opposed in all of the Fe–Fe pairs at 2.90 Å and half at 5.52 Å", "energy_meV_per_magnetic_atom": 131}]}, "ground_state": {"method": "r²SCAN", "program": "dft", "energy_above_hull_meV_per_atom": 5}, "notes_on_the_results": {"notes": ["By their coarse meshes of k-points, the list's energies can be several meV off.", "The polarisation is averaged over about 0.1 eV, and is negative since it favours the minority spin.", "The crystal's relaxation moved far from the starting structure.", "Started from a learned potential's guess instead, DFT relaxes the crystal into another form, with space group I4/mmm and 14.15 Å³ per atom, which is 7 meV per atom lower. That form is ferromagnetic, with moments of up to 3.35 μB within atomic spheres.", "The crystal lies 5 meV per atom above another structure of this formula, one from Alexandria in space group I4/mmm too, with much the same sites.", "This is the lowest state found from 13 collinear starts. The list's distances and energies, per Fe, are from rougher runs with fewer k-points, on the structure relaxed from parallel spins. With the two compared states relaxed and with the full k-points, the best other state of short period (spins opposed in none of the pairs at 2.90 Å and all at 5.52 Å) lies 28 meV per Fe higher. An order that turns over less often, as with two layers up and two down, or unevenly, as with one spin in four, lies closer to parallel spins, at +13.4 meV per Fe with the full k-points, but isn't counted as the best other state. The list leaves out further states, from +95 up."]}}